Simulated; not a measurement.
{"formula": "K2Mg3Br8", "space_group": "C2/m", "property": "effective masses", "method": {"name": "r²SCAN+rVV10 without spin–orbit coupling or phonons, as the bare bands' conductivity masses, averaged over each edge's carriers at 300 K", "program": "The DFT code and BoltzTraP2 26.3.1", "known_error": "We have no test on bands as narrow as its holes', whose masses depend strongly on the functional, and whose real carriers often hop as small polarons, while in our tests the electrons' masses of 12 semiconductors were 8% off HSE06's."}, "notes": ["A carrier's mass is the harmonic mean over directions.", "The distance to the next band is the least at one k-point, among the states within 0.1 eV of the edge.", "Coordinates of k are in the reciprocal axes of the conventional cell.", "The remaining notes are on the crystal's structure and ground state.", "The gap of a halide in r²SCAN+rVV10 is typically 25 to 35% too narrow, by our tests."], "structure": {"cell": {"a": 15.626, "b": 7.876, "c": 6.827, "beta": 107.53}, "sites": [["K", "4i", 0.2606, 0, 0.8329], ["Mg", "2a", 0, 0, 0], ["Mg", "4h", 0, 0.2609, 0.5], ["Br", "4i", 0.0997, 0, 0.3997], ["Br", "4i", 0.392, 0, 0.5548], ["Br", "8j", 0.0978, 0.2363, 0.893]], "relaxed_in": "r²SCAN+rVV10", "starting_structure": "a calculated one from the Alexandria database"}, "values": {"electron_mass_mₑ": 0.36, "electron_masses_by_direction_mₑ": {"along b": 0.34, "normal to the bc plane": 0.36, "along c": 0.37}, "electron_density_of_states_mass_mₑ": 0.35, "effective_density_of_conduction_states_at_300_K_per_cm3": 5.2e+18, "conduction_bottom_at": "Γ", "distance_to_the_next_conduction_band_eV": 1.41, "hole_mass_mₑ": 4.7, "hole_masses_by_direction_mₑ": {"along b": 2.5, "along c": 4.8, "normal to the bc plane": 43}, "hole_density_of_states_mass_mₑ": 11, "effective_density_of_valence_states_at_300_K_per_cm3": 9.7e+20, "valence_top_at": "near k = (0.15, 0.49, −0.28)", "distance_to_the_next_valence_band_eV": 0.0}, "ground_state": {"method": "r²SCAN+rVV10", "program": "dft", "energy_above_hull_meV_per_atom": 32, "magnetic_order": "none"}, "notes_on_the_results": {"notes": ["The valence band comes within 0.02 eV of its top at a point near k = (0.61, 0.49, −0.28) too."]}, "run_times": {"this_property": ["r²SCAN+rVV10 single point with band energies, 6 runs (13 atoms, 30 k-points): from 8 s (bands at 44 k-points) to 22 s (bands at 259 k-points) on 16 vCPUs, summing to 77 s.", "r²SCAN+rVV10 single point with band energies (13 atoms, 30 k-points, bands at 1 k-point): 15 s on 4 vCPUs (Intel Xeon).", "BoltzTraP2, band interpolation and Boltzmann transport (13 atoms, 6 bands, 817 irreducible k-points): 23 s on 4 vCPUs (AMD EPYC).", "Together these used 23 vCPU-minutes."]}}